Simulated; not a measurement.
{"formula": "ZnInAsSe", "space_group": "R3m", "property": "relaxed structure and formation energy", "method": {"name": "r²SCAN+rVV10", "program": "dft", "known_error": "On compounds with a large volume per atom in our tests, it missed measured formation enthalpies by 0.06 eV per atom and volumes by 1.7% on average. Its competing phases and elements may have used any of our builds. Put on one zero, their energies agreed within 0.13 meV per atom in nine of ten, but about one magnetic run in fifty ended in another state."}, "notes": ["A learned potential took the relaxation's first steps, and DFT finished it. No distortion of lower symmetry was looked for, except any that an order of spins or orbitals brings, so the crystal may be unstable against one.", "The hull is built from a list of measured and predicted phases of these elements, in the same method. Most of those were relaxed by a learned potential and then loosely by DFT, which in a few left the potential's cell as it was.", "The formation energy is relative to hcp Zn, fcc In, grey As and trigonal Se.", "Our list of phases has no other structure of this formula, so none was compared."], "caution": "Some of these results are doubtful; see the notes after them.", "structure": {"cell": {"a": 4.174, "c": 20.265}, "sites": [["Zn", "3a", 0, 0, 0], ["In", "3a", 0, 0, 0.4972], ["As", "3a", 0, 0, 0.1194], ["Se", "3a", 0, 0, 0.6281]], "relaxed_in": "r²SCAN+rVV10", "before_relaxation": {"source": "a calculated one from the Alexandria database", "space_group": "R3m", "cell": {"a": 4.242, "c": 20.623}, "sites": [["Zn", "3a", 0, 0, 0], ["In", "3a", 0, 0, 0.4971], ["As", "3a", 0, 0, 0.1194], ["Se", "3a", 0, 0, 0.6277]]}}, "values": {"formation_energy_eV_per_atom": -0.545, "energy_above_hull_meV_per_atom": 49, "cohesive_energy_eV_per_atom": 3.07, "band_gap_eV": 0.62, "gap_is_direct": true, "least_direct_gap_eV": 0.62, "density_g_per_cm3": 5.44, "volume_Å3_per_atom": 25.48, "magnetic_order": "none", "dimensions_of_bonding": 3, "is_polar": true, "nearest_neighbours_Å": {"Zn–As": 2.42, "Zn–Se": 2.53, "In–As": 2.57}, "neighbours": {"Zn": "1 As at 2.42 Å and 3 Se at 2.53 Å [ZnAsSe₃ tetrahedron]", "In": "3 As at 2.57 Å and 1 Se at 2.65 Å [InAs₃Se tetrahedron]", "As": "1 Zn at 2.42 Å and 3 In at 2.57 Å", "Se": "3 Zn at 2.53 Å and 1 In at 2.65 Å"}, "lowest_mixture_of_other_formulas": [{"formula": "InAs", "space_group": "F-43m", "share_of_atoms": 0.5, "formation_energy_eV_per_atom": -0.36, "structure_is_from": "the Materials Project"}, {"formula": "ZnSe", "space_group": "F-43m", "share_of_atoms": 0.5, "formation_energy_eV_per_atom": -0.828, "structure_is_from": "the Materials Project"}], "energy_above_that_mixture_meV_per_atom": 49}, "notes_on_the_results": {"notes": ["With a gap as narrow as this crystal's, r²SCAN+rVV10 can put the wrong valley lowest, as it does in Ge.", "Through its 1 As and 3 Se, Zn shares corners with 6 Zn (Zn–Se–Zn 111°) and 6 In. Through its 3 As and 1 Se, In shares corners with 6 Zn and 6 In (In–As–In 108°).", "No moments survive from a start with parallel spins.", "The band gap is direct, at Γ.", "At its size, the gap in r²SCAN+rVV10 is typically 20 to 40% too narrow, by our tests, and can be under half the real one."]}, "run_times": {"relaxation_and_ground_state": ["The learned potential PET-MAD, first guess at the structure, which DFT may not use (4 atoms): 12 s on 4 vCPUs (Intel Xeon).", "r²SCAN+rVV10 single point, 2 runs (4 atoms): 6 s (392 k-points) and 9 s (108 k-points, spin-polarised) on 4 vCPUs.", "r²SCAN+rVV10 relaxation (4 atoms, 196 k-points, 5 steps): 22 s on 4 vCPUs (Intel Xeon Platinum 8259CL).", "r²SCAN+rVV10 single point with band energies, 4 runs (4 atoms, 256 k-points): from 7 s (bands at 19 k-points) to 13 s (bands at 12 k-points) on 4 vCPUs (Intel Xeon), summing to 40 s.", "Together these used 5.9 vCPU-minutes."]}}